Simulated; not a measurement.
{"formula": "Fe3Sn2", "space_group": "R-3m", "property": "dilute substitutional solute", "of": {"solute": "Mn"}, "method": {"name": "r²SCAN supercell, relaxed in a fixed cell and corrected for its strain", "program": "dft", "known_error": "In pure non-magnetic metals, plain r²SCAN missed 22 measured heats of solution by 0.13 eV on average and up to 0.5, 32 changes of volume by 0.6 Å³ and up to 3.8, with transition metals' the worst, and 18 bindings with a vacancy by 0.07 eV and up to 0.2, and all three heats at saturation were 0.3 to 0.7 eV too high; no compound was checked; no magnet was checked in this functional."}, "notes": ["One atom of Mn took the place of one of Fe or Sn in a ferromagnetic supercell of 60 atoms that repeats every 10.5 Å, and the atoms were relaxed in the fixed cell. Each of three unlike sites was calculated.", "An element's sites are numbered in the order in which the structure lists them.", "The values leave out spin–orbit coupling.", "The remaining notes are on the crystal's structure and ground state.", "r²SCAN puts the magnetic metals Cr, Fe and Co too low in energy beside many of their compounds, so one that has been made can seem unstable, most of all where that element is among its competing phases. r²SCAN puts grey tin, the reference for Sn, about 0.1 eV per atom too far below white tin, the metal (against the real difference in Mehl et al., arXiv:2010.07168). So a metal's formation energy can be about 0.1 eV too high for each Sn atom, as our fit to measured intermetallics also finds, with a wide scatter. That changes its energy above the hull only where elemental Sn is a competing phase.", "r²SCAN can give a metal moments that are too large, or that the real one lacks, and can choose the wrong order."], "caution": "The crystal's structure or ground state is in some doubt; see the notes after the results.", "values": {"replaces": "Fe", "heat_of_solution_from_its_element_eV": -0.1, "chemical_potential_of_the_replaced_atom_for_that_heat_from_its_element_eV": 0.0, "heat_of_solution_at_saturation_eV": 0.0, "change_of_volume_Å3_per_solute_atom": 1.5, "solute_moment_μB": 3.2}, "structure": {"cell": {"a": 5.333, "c": 20.008}, "sites": [["Fe", "18h", 0.1596, 0.8404, 0.4468], ["Sn", "6c", 0, 0, 0.1047], ["Sn", "6c", 0, 0, 0.3303]], "relaxed_in": "r²SCAN", "starting_structure": "a calculated one from the Materials Project"}, "ground_state": {"method": "r²SCAN", "program": "dft", "energy_above_hull_meV_per_atom": 70, "magnetic_order": "ferromagnetic"}, "notes_on_the_results": {"notes": ["Its heat of solution on Fe is −0.10 eV, counted from antiferromagnetic δ-Mn (space group Im-3m, lower in r²SCAN than its usual form), so dissolving it gives off heat. By these energies the host lies above a mixture of other phases, and so can't grow in equilibrium. The conditions that those would set stand in for its growth, with a chemical potential, counted from the element at 0 K, of 0.00 eV for Fe. The heat would be 0.50 eV on Sn2 and 0.69 eV on Sn1. At saturation the heat on Fe is 0.00 eV, with chemical potentials, counted from the elements at 0 K, of −0.10 eV for Mn and 0.00 eV for Fe, in equilibrium with elemental Fe, elemental Sn and solid Mn₃Sn₂ from the Materials Project. With little or no cost even then, it may dissolve far beyond the dilute limit, or form a compound that isn't listed. The host lies 70 meV per atom above its competing phases of other formulas, and is taken as level with them for the chemical potentials, which is a convention: setting them by the host and some of those phases could move a heat by many times that much.", "With the Mn on Fe, relaxing moves the nearest atoms: 6 Fe by 0.02 Å outwards on average; 5 Sn by 0.01 Å outwards on average. The Mn ends 0.11 Å off the site, and as nearest neighbours has 6 Fe at 2.63 to 2.74 Å and 5 Sn at 2.68 to 2.80 Å. By the cell's stress and the host's bulk modulus, each atom of Mn would swell the crystal by 1.5 Å³, or 9% of a mean atom's volume. The Mn has a moment of 3.25 μB, along the host's. It changes the crystal's net moment by +0.48 μB.", "On Sn2 the Mn would change the volume by −6.1 Å³, has a moment of 4.00 μB along the host's, and has 6 Fe at 2.70 to 2.74 Å and 3 Sn at 2.93 Å. On Sn1 it would change the volume by −5.7 Å³, has a moment of 4.00 μB along the host's, and has 9 Fe at 2.65 to 2.98 Å.", "No site between the atoms was calculated. Each cell was relaxed again after the Mn had been pushed 0.3 Å off its place, so that no symmetry could hold it. That gained no more than 0.02 eV. A lower form may still have been missed. Zero-point motion and the entropy of vibrations are left out.", "The remaining notes are on the crystal's structure and ground state.", "Learned potentials relaxed some other structures of this formula and put them higher, and DFT didn't calculate them, so one may still be lower."]}, "run_times": {"this_property": ["Choice of a supercell: 2 s on 16 vCPUs (AMD EPYC).", "r²SCAN single point (10 atoms, 1,080 k-points, spin-polarised): 2.3 min on 16 vCPUs (AMD EPYC).", "r²SCAN single point, 11 runs (spin-polarised): from 97 s (10 atoms, 1,080 k-points) to 17 min (60 atoms, 180 k-points) on 16 vCPUs (AMD EPYC), summing to 68 min.", "r²SCAN relaxation in a fixed cell, 9 runs (60 atoms, 3×3×3 k-mesh, spin-polarised): from 3.7 min (4 steps) to 5.7 min (5 steps) on 16 vCPUs (AMD EPYC), summing to 42 min.", "Together these used 30 vCPU-hours.", "Its runs, timed or not, include those on the perfect crystal, but not any shared ones behind its elements' energies and its competing phases."]}}